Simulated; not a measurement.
{"formula": "RuAl2", "space_group": "Fddd", "property": "point defect", "of": {"defect": "B on Al's site"}, "method": {"name": "HSE06 supercell at one k-point, with the atoms held where r²SCAN left them after a search in PBEsol, and corrected for its size", "program": "VASP 6.6.1, with our DFT code for the band gap and the permittivities, and pydefect 0.10.1 for the correction", "known_error": "This sort of defect wasn't checked systematically, but donors' levels deeper than 0.1 eV were 0.3 eV from measured ones on average, and anion vacancies' 0.5 eV."}, "notes": ["Charges from +2 to −2 were calculated, in a supercell of 72 atoms whose images lie 9.9 Å apart. There, at one mean-value k-point, away from Γ, VASP relaxed 15 defect structures with PBEsol, and then, with r²SCAN, the best at each charge that the defect held. A relaxation stops, often at its first step in the second functional, once it is predicted to gain under 4 meV more in the first or 8 meV in the second, and that gain is counted. One that runs out of steps may have up to 50 meV left. The size correction (after Kumagai and Oba) uses a static permittivity of 31 to 59 by axis.", "VASP then ran HSE06 on one of the defect's structures and on the perfect cell, with the atoms held. Those are the states that were stable in r²SCAN or might become so, and the hybrid hasn't tested any other charge. The valence-band top is the perfect cell's highest level, moved by r²SCAN's step from its k-point to the true top, and the gap of 0.6 eV is HSE06's by our DFT code.", "An electron that might trap itself beside it wasn't sought. Only the nearest neighbours are listed, so longer bonds may be left out.", "The remaining notes are on the crystal's structure and ground state.", "In an intermetallic compound, boride, carbide or silicide of a transition metal, the gap in r²SCAN can be too wide as well as too narrow."], "structure": {"origin_choice": 2, "cell": {"a": 4.707, "b": 7.979, "c": 8.783}, "sites": [["Ru", "8a", 0.125, 0.125, 0.125], ["Al", "16f", 0.125, 0.454, 0.125]], "relaxed_in": "r²SCAN", "starting_structure": "a calculated one from the Materials Project"}, "values": {"host_band_gap_eV": 0.59, "stable_charges": [0], "transition_levels": []}, "ground_state": {"method": "r²SCAN", "program": "our DFT code", "energy_above_hull_meV_per_atom": 0, "magnetic_order": "none"}, "notes_on_the_results": {"notes": ["The defect is neutral at every Fermi level, with no level found in the gap. No positive state was found to be stable in the gap. No negative state was found to be stable in the gap.", "Counting from the valence-band top, the study from r²SCAN's energies, in the same gap, has no level in the gap.", "At a charge of 0, it has 5 Ru at 2.41 to 2.80 Å and 5 Al at 2.45 to 2.67 Å, where Al had 5 Ru at 2.57 to 2.72 Å and 5 Al at 2.60 to 2.73 Å."]}, "run_times": {"this_property": ["Our DFT code, r²SCAN single point (6 atoms, 5×5×5 k-mesh): 5 s on 4 vCPUs (AMD EPYC).", "Our DFT code, HSE06 single point with band energies (6 atoms, 180 k-points, bands at 7 k-points): 73 s on 16 vCPUs (AMD EPYC).", "Our DFT code, r²SCAN single point with band energies (6 atoms, 256 k-points, bands at 4 k-points): 7 s on 4 vCPUs (AMD EPYC).", "Our DFT code, r²SCAN DFPT Γ-point phonons, permittivity and Born charges with their ground state (6 atoms, 256 k-points, further k-points of its own for the field's response): 17 s on 16 vCPUs (AMD EPYC).", "pydefect, finite-size charge corrections, 12 runs: 2 to 3 s each on 4 vCPUs (AMD EPYC), summing to 26 s.", "Its runs, timed or not, include those on the perfect crystal, and the semilocal search for the defect's structures."]}}